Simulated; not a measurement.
{"formula": "Hf3Pt4Bi2Sb2", "space_group": "I-42m", "property": "Bader charges", "method": {"name": "r²SCAN, with Bader's analysis of the density", "program": "our DFT code", "known_error": "In our tests on over 100 crystals, our DFT code's and VASP's mean charges of an element differed by 0.01 e in the median, and by about 0.3 e at most, in perchlorates, where our DFT code's match a calculation with all the electrons."}, "notes": ["A Bader charge is not an oxidation state: in a salt it's usually smaller, and in an alloy it also counts how the atoms share the space.", "Our own script averages the atoms' charges, and gives any maximum of the density on a bond between two like atoms of a non-metal or metalloid to those atoms.", "The values leave out spin–orbit coupling.", "The remaining notes are on the crystal's structure and ground state.", "Without spin–orbit coupling, the gap in r²SCAN of a compound of Pb, Bi or Po can be far wider than the real one, as it is in PbTe and Bi₂Te₃."], "structure": {"cell": {"a": 6.406, "c": 12.699}, "sites": [["Hf", "2a", 0, 0, 0], ["Hf", "4d", 0, 0.5, 0.25], ["Pt", "8i", 0.2323, 0.2323, 0.1354], ["Bi", "4c", 0, 0.5, 0], ["Sb", "4e", 0, 0, 0.2668]], "relaxed_in": "r²SCAN", "starting_structure": "a calculated one from the Open Quantum Materials Database"}, "values": {"mean_charges_e": {"Hf": 1.82, "Pt": -1.49, "Bi": 0.0, "Sb": 0.25}, "mean_basin_volumes_Å3": {"Hf": 14.6, "Pt": 26.7, "Bi": 29.8, "Sb": 25.1}}, "ground_state": {"method": "r²SCAN", "program": "our DFT code", "energy_above_hull_meV_per_atom": 21, "magnetic_order": "none"}, "run_times": {"this_property": ["Our DFT code, r²SCAN single point with Bader charges (11 atoms, 147 k-points): 39 s on 4 vCPUs (AMD EPYC)."]}}